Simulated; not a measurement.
{"formula": "Na3AlF6", "space_group": "Immm", "property": "band gap under pressure", "method": {"name": "r²SCAN, from cells of slightly less and more volume with the shape and atoms relaxed, at 0 K", "program": "dft", "known_error": "In our tests of r²SCAN on nine mostly stiff crystals without moments, the gap's dE/d ln V was on average 1.0 eV from the measured one and its dE/dP 7 meV per GPa, though a soft crystal's error per GPa can be many times that."}, "notes": ["The remaining notes are on the crystal's structure and ground state.", "A real form can lie above another if it is made at high pressure or temperature. DFT can also misrank two forms, as r²SCAN puts rutile above anatase, and hcp Co above bcc.", "The gap of a halide in r²SCAN is typically 25 to 35% too narrow, by our tests."], "caution": "Some of these results are doubtful; see the notes after them.", "structure": {"cell": {"a": 5.445, "b": 5.711, "c": 7.905}, "sites": [["Na", "2a", 0, 0, 0], ["Na", "4j", 0.5, 0, 0.281], ["Al", "2c", 0.5, 0.5, 0], ["F", "4i", 0, 0, 0.2726], ["F", "8n", 0.2633, 0.281, 0]], "relaxed_in": "r²SCAN", "starting_structure": "a calculated one from the Materials Project"}, "values": {"gap_slope_with_pressure_meV_per_GPa": 86.2, "gap_slope_with_log_volume_eV": -3.88, "least_direct_gap_slope_with_log_volume_eV": -3.88, "hydrostatic_bulk_modulus_GPa": 45.1}, "ground_state": {"method": "r²SCAN", "program": "dft", "energy_above_hull_meV_per_atom": 68, "band_gap_eV": 7.03, "magnetic_order": "none"}, "notes_on_the_results": {"notes": ["With 2% less and more volume (steps of 0.02 in ln V), and the shape and atoms relaxed, the pressure changes by +0.96 and −0.84 GPa, which is a bulk modulus of 45.1 GPa. Each 1% of volume changes a by 0.04%, b by 0.59% and c by 0.37%.", "The r²SCAN gap changes by +80 meV when squeezed and by −75 meV when stretched, so dE/d ln V is −3.88 eV and dE/dP is 86.2 meV per GPa.", "The gap stays direct, so the least direct gap has nearly the same slope.", "A small strain leads to a lower energy, so the structure may be unstable, and these results are for it with its symmetry kept.", "The remaining notes are on the crystal's structure and ground state.", "The crystal lies 68 meV per atom above another structure of this formula, a measured one (COD 9012281) in space group P2_1/c."]}, "run_times": {"this_property": ["r²SCAN relaxation in a fixed cell, 8 runs (10 atoms, 300 k-points): from 6 s (2 steps) to 13 s (3 steps) on 16 vCPUs (AMD EPYC), summing to 70 s.", "r²SCAN single point with band energies, 3 runs (10 atoms, 72 k-points): from 6 s (bands at 45 k-points) to 7 s (bands at 53 k-points) on 4 vCPUs (AMD EPYC), summing to 19 s.", "Together these used 20 vCPU-minutes."]}}